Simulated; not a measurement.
{"formula": "CoPdZn2", "space_group": "P4/mmm", "property": "orbital make-up of the electronic states", "method": {"name": "r²SCAN, with Löwdin's projections of the states", "program": "our DFT code", "known_error": "In our tests on 61 crystals, our DFT code and VASP agreed within 0.05 eV on a centre and 1 point on a share nine times in ten, but another choice of orbitals often changes a share by 10 to 60% of itself, and typically moves a centre by 0.1 eV, or by 0.3 for an early metal's d and 0.7 for a metal's p."}, "notes": ["Our DFT code projects the states on free atoms' orbitals, made orthogonal by Löwdin's method, and our own script averages over energy, so counts and shares are approximate.", "A shell's centre is the mean energy of the middle 80% of its filled states, over all its element's atoms, and its marks are the means around their 10% and 90% points. Its count includes its share of the bonds, so a formally empty shell has one too.", "In our tests against measurement (in arXiv:1505.05245 and arXiv:2007.11150), r²SCAN put the d states of Zn and Cd 1.6 to 3.2 eV too high.", "Energies are from the Fermi level, and states are counted down to −12 eV, or −17 for Zn 3d. A shell may have gaps between its marks, so its centre is a mean and needn't be a level. Weight in a distant band can pull a mark far out, and the centre too.", "Densities of states are of both spins, and are converged to about 5%, except beside narrow peaks and in dips. Those at the Fermi level are averaged over about 0.1 eV, so beside a steep edge they take in its tail.", "The remaining notes are on the crystal's structure and ground state.", "r²SCAN puts the magnetic metals Cr, Fe and Co too low in energy beside many of their compounds, so one that has been made can seem unstable, most of all where that element is among its competing phases.", "r²SCAN can give a metal moments that are too large, or that the real one lacks, and can choose the wrong order."], "caution": "Some of these results are doubtful; see the notes after them.", "structure": {"cell": {"a": 2.842, "c": 6.482}, "sites": [["Co", "1a", 0, 0, 0], ["Pd", "1b", 0, 0, 0.5], ["Zn", "2h", 0.5, 0.5, 0.2397]], "relaxed_in": "r²SCAN", "starting_structure": "a calculated one from the Alexandria database"}, "values": {"filled_shells": {"Co 3d": {"electrons_per_atom": 7.9, "centre_eV": -2.43, "lower_mark_eV": -4.2, "upper_mark_eV": -1.0}, "Pd 4d": {"electrons_per_atom": 9.5, "centre_eV": -3.37, "lower_mark_eV": -5.7, "upper_mark_eV": -1.9}, "Zn 3d": {"electrons_per_atom": 10.0, "centre_eV": -7.53, "lower_mark_eV": -7.9, "upper_mark_eV": -6.8}}, "states_at_the_fermi_level_per_eV_per_atom": 0.29, "mean_states_per_eV_per_atom_in_ranges_from_the_fermi_level": {"−1.5 to 0 eV": 0.52, "−0.3 to 0 eV": 0.28, "0 to 0.3 eV": 0.29, "0 to 1.5 eV": 0.47}, "shares_at_the_fermi_level_percent": {"Co 3d": 29, "Pd 4d": 17, "Zn 3d": 1, "the rest": 53}, "states_at_the_fermi_level_per_eV_per_atom_of_its_element": {"Co 3d": 0.33, "Pd 4d": 0.19, "Zn 3d": 0.008}}, "ground_state": {"method": "r²SCAN", "program": "our DFT code", "energy_above_hull_meV_per_atom": 78, "magnetic_order": "ferromagnetic"}, "notes_on_the_results": {"notes": ["Within 1.5 eV of the Fermi level the density of states, per eV and atom and averaged over about 0.1 eV, is highest (0.82) at −1.30 eV. Within 1.5 eV of the Fermi level it is lowest (0.27) at −0.20 eV.", "The rest of the states lies in shells that aren't named, such as most elements' outer s, or in no orbital, as between the atoms. At the Fermi level it is so large that the named shells are a poor description. Most metals' empty p shells aren't projected on, so their neighbours' counts and shares take in part of that weight."]}, "run_times": {"this_property": ["Our DFT code, r²SCAN single point with density of states (4 atoms, 864 k-points, 5,290-point k-mesh for the density of states, spin-polarised): 64 s on 4 vCPUs (AMD EPYC)."]}}